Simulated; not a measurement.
{"formula": "Cu2HgSnS4", "space_group": "Pmn2_1", "property": "relaxed structure and formation energy", "method": {"name": "r²SCAN", "program": "dft", "known_error": "On compounds other than oxides and halides in our tests, it missed measured formation enthalpies by 0.06 eV per atom and volumes by 1.6% on average. Its competing phases and elements may have used any of our builds. Put on one zero, their energies agreed within 0.13 meV per atom in nine of ten, but about one magnetic run in fifty ended in another state."}, "notes": ["The values with spin–orbit coupling rest on a further run, with no atom moved. All the others leave it out.", "The hull is built from a list of measured and predicted phases of these elements, in the same method. Most of those were relaxed by a learned potential and then loosely by DFT, which in a few left the potential's cell as it was.", "In our tests the cohesive energies of 22 transition metals missed by 0.4 eV per atom on average, and a compound carries its elements' errors in proportion.", "A label such as S1 counts that element's sites, in the structure's order.", "r²SCAN puts Cu's and Ag's filled d levels too high, so such a compound's gap is typically 0.6 to 1.1 eV too narrow, and can close."], "caution": "Some of these results are doubtful; see the notes after them.", "structure": {"cell": {"a": 7.854, "b": 6.737, "c": 6.45}, "sites": [["Cu", "4b", 0.2501, 0.1647, 0], ["Hg", "2a", 0, 0.3379, 0.5069], ["Sn", "2a", 0, 0.6733, 1.0004], ["S", "2a", 0, 0.3216, 0.904], ["S", "2a", 0, 0.701, 0.3787], ["S", "4b", 0.2576, 0.1479, 0.3563]], "relaxed_in": "r²SCAN", "before_relaxation": {"source": "a guess, made by putting other elements into a known structure and scaling its cell", "space_group": "Pmn2_1", "cell": {"a": 7.848, "b": 6.792, "c": 6.474}, "sites": [["Cu", "4b", 0.2476, 0.1699, 0], ["Hg", "2a", 0, 0.3404, 0.497], ["Sn", "2a", 0, 0.6697, 0.997], ["S", "2a", 0, 0.3211, 0.8694], ["S", "2a", 0, 0.6775, 0.386], ["S", "4b", 0.2406, 0.155, 0.3636]]}}, "values": {"formation_energy_eV_per_atom": -0.382, "energy_above_hull_meV_per_atom": 10, "cohesive_energy_eV_per_atom": 3.3, "band_gap_eV": 0.0, "states_at_fermi_level_per_eV_per_atom": 0.003, "unenhanced_sommerfeld_coefficient_mJ_per_K2_per_mol_of_atoms": 0.007, "density_g_per_cm3": 5.59, "volume_Å3_per_atom": 21.33, "magnetic_order": "none", "formation_energy_with_spin_orbit_eV_per_atom": -0.384, "band_gap_with_spin_orbit_eV": 0.0, "states_at_fermi_level_with_spin_orbit_per_eV_per_atom": 0.002, "dimensions_of_bonding": 3, "is_polar": true, "nearest_neighbours_Å": {"Cu–S": 2.3, "Sn–S": 2.44, "Hg–S": 2.56}, "neighbours": {"Cu": "4 S (3 at 2.30 and 1 at 2.31 Å) [CuS₄ tetrahedron, angles 104 to 117°]", "Hg": "4 S (1 at 2.56 and 3 at 2.58 Å) [HgS₄ tetrahedron, angles 103 to 111°]", "Sn": "4 S (2 at 2.44 and 2 at 2.45 Å) [SnS₄ tetrahedron, angles 103 to 112°]", "S1": "2 Cu at 2.31 Å, 1 Sn at 2.45 Å and 1 Hg at 2.56 Å", "S2": "2 Cu at 2.30 Å, 1 Sn at 2.45 Å and 1 Hg at 2.58 Å", "S3": "2 Cu at 2.30 Å, 1 Sn at 2.44 Å and 1 Hg at 2.58 Å"}, "shortest_distances_of_other_pairs_Å": {"Cu–Sn": 3.85, "Cu–Hg": 3.88, "Hg–Sn": 3.9, "Cu–Cu": 3.92}, "lowest_mixture_of_other_formulas": [{"formula": "Cu3SnS4", "space_group": "I-42m", "share_of_atoms": 0.667, "formation_energy_eV_per_atom": -0.435, "structure_is_from": "Alexandria"}, {"formula": "HgS", "space_group": "P3_221", "share_of_atoms": 0.167, "formation_energy_eV_per_atom": -0.24, "structure_is_from": "the Materials Project"}, {"formula": "SnS2", "space_group": "P-3m1", "share_of_atoms": 0.125, "formation_energy_eV_per_atom": -0.492, "structure_is_from": "the Materials Project"}, {"formula": "Hg", "share_of_atoms": 0.042}], "energy_above_that_mixture_meV_per_atom": 10}, "measured": ["Measured on Cu2HgSnS4 (I-42m): band gap 0.83 eV (powder, UV/Vis/NIR diffuse reflectance).", "Measured on Cu2HgSnS4 (I-42m): band gap 0.9 eV (powder, diffuse reflectance).", "Measured on Cu2HgSnS4 (stannite, I-42m): density 5.646 g/cm³ (300 K, X-ray).", "Measured on Cu2HgSnS4 (tetragonal, I-42m): density 5.66 g/cm³ (calculated from X-ray cell)."], "notes_on_the_results": {"notes": ["DFT reaches this structure both by itself and after a learned potential has taken the relaxation's first steps. No distortion of lower symmetry was looked for, except any that an order of spins or orbitals brings, so the crystal may be unstable against one.", "The states at the Fermi level are averaged over about 0.1 eV. The mesh of k-points doesn't resolve so few, so they and the Sommerfeld coefficient are only rough.", "Through its 4 S, Cu shares corners with 4 Cu (Cu–S–Cu 116 to 117°), 4 Hg and 4 Sn. Through its 4 S, Hg shares corners with 8 Cu and 4 Sn. Through its 4 S, Sn shares corners with 8 Cu and 4 Hg.", "The formation energy is relative to fcc Cu, solid Hg, grey Sn and orthorhombic S₈.", "Another structure of this formula, one from the Materials Project in space group I-42m, lies 3 meV per atom below the crystal, which counts as a tie, and has nearly the same volume.", "No lower state came from starting with parallel spins.", "Any gap is under 0.05 eV, as the valence and conduction bands touch or nearly do. They are at most 0.01 eV apart.", "With spin–orbit coupling any gap is at most 0.02 eV."]}, "run_times": {"relaxation_and_ground_state": ["The learned potential PET-MAD, first guess at the structure, which DFT may not use (16 atoms): 13 s on 4 vCPUs (AMD EPYC).", "r²SCAN single point, 3 runs (16 atoms): from 24 s (96 k-points, light settings) to 34 s (36 k-points, spin-polarised) on 4 vCPUs (AMD EPYC), summing to 91 s.", "r²SCAN single point, 3 runs (16 atoms): from 14 s (96 k-points, spin-polarised, light settings) to 25 s (256 k-points) on 16 vCPUs (AMD EPYC), summing to 55 s.", "r²SCAN relaxation, 2 runs (16 atoms, 5 steps): 15 s (48 k-points) and 24 s (120 k-points) on 16 vCPUs (AMD EPYC).", "r²SCAN single point with band energies, 2 runs (16 atoms, 150 k-points): 32 s (bands at 142 k-points) and 63 s (bands at 390 k-points) on 16 vCPUs (AMD EPYC).", "r²SCAN single point with band energies (16 atoms, 150 k-points, bands at 4 k-points): 39 s on 4 vCPUs (AMD EPYC).", "r²SCAN single point with density of states (16 atoms, 64 k-points, 512-point k-mesh for the density of states): 26 s on 16 vCPUs (AMD EPYC).", "r²SCAN+SOC single point with density of states (16 atoms, 64 k-points, 512-point k-mesh for the density of states): 4.2 min on 16 vCPUs (AMD EPYC).", "r²SCAN+SOC single point with band energies (16 atoms, 64 k-points, bands at 14 k-points): 53 s on 16 vCPUs (AMD EPYC).", "Together these used 2.5 vCPU-hours."]}}